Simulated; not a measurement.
{"material": "amorphous SiO₂/largely crystalline HfO₂ with an oxide layer of 50% Ce and 50% Mg", "family": "dipole layers between amorphous silica and largely crystalline hafnia", "design": {"dopant": "Ce", "codopant": "Mg", "share": 50}, "added_cations_1e14_per_cm2": {"Ce": 3.63, "Mg": 3.63}, "method": "Learned potentials made this structure. NEP89 quenched the two films, and PET-MAD relaxed them, and then, with every mass set to 25 u, melted the middle of the stack at 5000 K, held it at 3200 K for 4.5 ps, cooled it to 1400 K in 9 ps and then to 100 K, and relaxed it. r²SCAN at 500 eV (PAW, Γ point, dipole correction) then relaxed it for up to 12 steps, towards 0.12 eV/Å. Atoms tagged 0 stayed where the potentials put them, and those tagged 2 moved as one body. The undoped stacks' and crystalline oxides' values were calculated beforehand in the DFT code, with the same PAW files. A threshold shift is the vacuum step of a blank, which is the same stack with a layer of HfO₂, less this stack's.", "check_against_measurements": "This method missed its check: for six elements, differences between mean shifts were 0.32 V off, where 0.25 was allowed and predicting no change gives 0.44. That supports a large change's direction, and not its size. The other quantities are unchecked. No measured shift was compared for Ce.", "limits": "There is no silicon channel, gate metal or fixed charge, and the layer was put at the interface by hand. The potentials have no explicit long-range electrostatics. PET-MAD's energies favour large dipoles more than r²SCAN's do, so it probably exaggerates differences between layers. The slab's free faces can set its gap. The melt's height is fixed by an assumed volume for each oxide, which the added thickness mostly repeats.", "note": "This is one small glass. Its step scatters from glass to glass by 0.6 to 1.2 V, depending on the layer, so only the mean of many is a prediction. A state's shares are as the DFT code divides it among the atoms, and another division would give other shares.", "zero_of_the_shifts": "The blank only adds HfO₂ to HfO₂, which should shift nothing, yet its vacuum step lies 0.26 ± 0.05 V from that of the stack with no layer, for an unknown cause. So the zero of these shifts is unsure by about that much, and those from the blank were mostly more negative than the measured ones.", "threshold_shift_of_all_cells_V": {"mean": -0.422, "standard_error": 0.064, "cells": 125, "mean_from_the_stack_with_no_layer": -0.147}, "r2SCAN": {"vacuum_step_hafnia_less_silica_eV": -0.752, "slab_gap_eV": 1.135, "highest_filled_state_shares": {"O": 0.95, "Si": 0.0, "Hf": 0.04, "Mg": 0.0, "Ce": 0.0}, "lowest_empty_state_shares": {"O": 0.04, "Si": 0.0, "Hf": 0.0, "Mg": 0.0, "Ce": 0.96}, "threshold_shift_V": -1.089, "largest_force_left_eV_per_angstrom": 0.112, "dopants": {"Ce": {"effective_coordination_number": 4.11, "oxygen_bond_angstrom": 2.186, "share_of_its_oxygens_on_Si": 0.44, "share_of_its_oxygens_on_Hf": 0.5}, "Mg": {"effective_coordination_number": 3.83, "oxygen_bond_angstrom": 1.983, "share_of_its_oxygens_on_Si": 0.64, "share_of_its_oxygens_on_Hf": 0.29}}, "Si_O_Si_bridges": 41, "oxygens_on_one_Si": 14, "O_O_bonds": 0}, "structure_from_the_learned_potentials": {"cell_angstrom": [10.5, 10.5, 29.0], "elements": "O Si O Si O O Si Si O Si O Si O O O O Si O O O O Si Si O O O Si O O O O O Si O O O O Si O O O O Si O O Si Si Si O O O Si O O Si O O O O O O Si Si O O O O O Si Si Si Si O Hf O O Hf O O O Hf Hf O O O Hf O Hf O Hf O O Hf O O O O Hf O O O O O Hf Hf O O Hf Hf O O Hf Hf O Hf O O Hf O O O O O O O O Hf O Hf O Hf O O O O O O Hf O O O Hf Hf Hf O Mg O Mg Mg O Ce O O Ce O O O Ce Mg O O O O Ce", "tags": "00111000011111000101011110011001010101110110101111110011011000000000001111222222211212111121222212111111212122222222212111122221112212121111211111111111111111111111", "positions_angstrom": [[10.264, 2.8, 5.479], [2.263, 7.018, 7.024], [4.757, 4.87, 13.196], [8.651, 3.743, 12.707], [3.481, 6.458, 11.249], [3.798, 2.827, 8.268], [10.419, 5.594, 7.519], [8.931, 3.667, 5.988], [3.517, 6.931, 6.02], [6.207, 8.558, 12.91], [6.076, 2.581, 9.76], [4.453, 2.716, 9.745], [6.954, 7.464, 11.989], [7.091, 0.468, 10.872], [2.628, 7.058, 8.604], [5.298, 7.05, 7.844], [6.586, 6.3, 8.436], [3.485, 2.306, 14.894], [7.691, 7.498, 8.502], [8.913, 6.531, 10.594], [1.378, 5.684, 6.84], [3.691, 1.444, 13.523], [5.933, 10.498, 16.419], [8.859, 2.334, 9.768], [1.142, 0.266, 10.916], [4.754, 1.205, 6.327], [3.985, 2.627, 6.664], [10.099, 4.091, 12.039], [3.27, 10.385, 13.871], [5.816, 10.239, 8.298], [1.142, 0.468, 6.109], [7.134, 9.665, 13.496], [9.658, 3.0, 8.549], [0.766, 1.687, 15.577], [2.437, 2.69, 6.116], [2.208, 4.552, 12.471], [10.167, 6.987, 8.296], [7.476, 6.16, 11.261], [4.064, 3.98, 10.673], [8.673, 3.242, 14.199], [7.506, 3.908, 5.202], [1.689, 8.269, 10.679], [7.43, 1.964, 10.461], [3.308, 9.922, 7.419], [1.346, 2.92, 10.519], [5.055, 7.336, 6.257], [0.738, 9.478, 10.01], [9.089, 7.549, 9.353], [6.501, 5.758, 9.987], [4.468, 9.695, 16.381], [9.7, 8.936, 9.968], [3.748, 4.904, 11.988], [1.452, 8.335, 6.515], [1.031, 9.946, 8.516], [2.266, 6.8, 10.162], [3.608, 1.376, 10.299], [5.306, 8.948, 6.033], [1.2, 5.616, 10.406], [5.247, 7.808, 14.03], [5.923, 6.235, 5.392], [10.247, 4.506, 8.701], [1.723, 9.815, 7.094], [6.281, 4.722, 5.963], [6.855, 5.044, 7.452], [4.933, 3.802, 6.035], [8.547, 2.899, 7.371], [9.44, 5.187, 6.298], [0.447, 2.175, 7.964], [0.943, 2.064, 6.394], [4.836, 10.209, 6.992], [2.115, 1.573, 11.017], [1.041, 4.294, 11.369], [4.13, 5.323, 20.123], [0.385, 9.397, 18.339], [0.602, 6.439, 23.735], [0.596, 8.881, 23.796], [9.351, 2.493, 23.374], [2.347, 6.488, 21.776], [4.097, 6.438, 23.733], [2.348, 1.241, 21.792], [2.347, 7.734, 23.365], [7.65, 9.307, 18.418], [9.291, 0.171, 18.186], [9.348, 9.213, 21.983], [6.098, 1.338, 15.558], [5.85, 2.493, 23.374], [4.162, 0.132, 20.14], [5.857, 1.59, 19.708], [5.83, 8.123, 18.143], [2.419, 6.635, 19.65], [5.845, 6.492, 21.776], [2.371, 10.363, 18.31], [0.601, 5.075, 22.258], [2.348, 3.959, 21.977], [7.599, 8.881, 23.798], [0.599, 3.637, 23.793], [5.815, 0.265, 18.123], [9.348, 7.737, 23.367], [5.795, 2.924, 18.107], [4.08, 7.893, 20.064], [9.274, 8.137, 18.12], [9.244, 5.412, 18.195], [4.045, 2.644, 19.945], [9.347, 6.755, 19.668], [4.098, 10.327, 22.274], [3.138, 7.609, 17.763], [9.351, 6.489, 21.779], [0.406, 4.228, 18.278], [7.6, 10.329, 22.277], [5.85, 3.963, 21.979], [7.6, 1.195, 23.751], [2.349, 2.49, 23.375], [0.598, 10.327, 22.275], [9.352, 3.959, 21.975], [7.602, 5.075, 22.256], [0.602, 1.194, 23.751], [4.097, 8.879, 23.795], [9.334, 1.555, 19.619], [4.1, 1.193, 23.75], [5.725, 5.505, 18.121], [4.063, 4.648, 16.246], [7.131, 4.229, 16.204], [7.611, 2.682, 19.844], [5.85, 9.217, 21.987], [7.602, 3.638, 23.789], [5.849, 1.245, 21.792], [5.848, 7.735, 23.365], [2.295, 5.128, 18.311], [4.103, 4.062, 18.41], [5.155, 1.78, 12.992], [4.098, 5.075, 22.258], [2.348, 9.214, 21.984], [7.529, 5.343, 20.08], [9.35, 1.24, 21.793], [0.781, 7.845, 19.591], [7.597, 6.44, 23.729], [0.557, 0.141, 20.109], [2.362, 1.486, 19.606], [0.539, 5.398, 20.137], [7.545, 0.128, 20.097], [4.098, 3.636, 23.79], [7.512, 4.135, 18.291], [4.178, 9.285, 18.577], [5.862, 6.747, 19.713], [0.596, 4.236, 16.332], [5.575, 10.04, 10.151], [5.007, 9.118, 11.849], [9.718, 2.929, 15.803], [2.331, 3.545, 15.918], [7.703, 5.024, 12.368], [2.183, 0.411, 16.001], [0.636, 2.629, 19.595], [2.454, 1.849, 12.548], [3.271, 8.312, 13.104], [0.887, 9.388, 16.426], [2.818, 7.341, 14.778], [7.595, 7.869, 19.95], [4.434, 6.944, 16.195], [6.886, 0.912, 12.92], [7.23, 9.568, 16.442], [2.691, 2.528, 17.748], [9.197, 2.885, 17.859], [7.771, 2.541, 11.975], [5.716, 3.461, 15.025]]}, "structure_after_r2SCAN": {"cell_angstrom": [10.5, 10.5, 29.0], "elements": "O Si O Si O O Si Si O Si O Si O O O O Si O O O O Si Si O O O Si O O O O O Si O O O O Si O O O O Si O O Si Si Si O O O Si O O Si O O O O O O Si Si O O O O O Si Si Si Si O Hf O O Hf O O O Hf Hf O O O Hf O Hf O Hf O O Hf O O O O Hf O O O O O Hf Hf O O Hf Hf O O Hf Hf O Hf O O Hf O O O O O O O O Hf O Hf O Hf O O O O O O Hf O O O Hf Hf Hf O Mg O Mg Mg O Ce O O Ce O O O Ce Mg O O O O Ce", "tags": "00111000011111000101011110011001010101110110101111110011011000000000001111222222211212111121222212111111212122222222212111122221112212121111211111111111111111111111", "positions_angstrom": [[10.264, 2.8, 5.479], [2.263, 7.018, 7.024], [4.697, 5.061, 13.089], [8.539, 3.892, 12.749], [3.416, 6.567, 11.203], [3.798, 2.827, 8.268], [10.419, 5.594, 7.519], [8.931, 3.667, 5.988], [3.517, 6.931, 6.02], [6.14, 8.697, 12.881], [6.005, 2.592, 9.828], [4.384, 2.752, 9.777], [6.938, 7.623, 11.968], [7.152, 0.525, 10.916], [2.628, 7.058, 8.604], [5.298, 7.05, 7.844], [6.586, 6.3, 8.436], [3.415, 2.542, 14.783], [7.691, 7.498, 8.502], [8.879, 6.576, 10.609], [1.378, 5.684, 6.84], [3.616, 1.705, 13.393], [5.766, 11.005, 16.229], [8.818, 2.417, 9.788], [1.01, 0.356, 10.908], [4.754, 1.205, 6.327], [3.985, 2.627, 6.664], [10.018, 4.222, 12.136], [3.288, 10.601, 13.679], [5.816, 10.239, 8.298], [1.142, 0.468, 6.109], [6.977, 9.854, 13.487], [9.658, 3.0, 8.549], [0.745, 2.137, 15.47], [2.437, 2.69, 6.116], [2.155, 4.66, 12.443], [10.167, 6.987, 8.296], [7.422, 6.278, 11.272], [3.973, 4.089, 10.602], [8.463, 3.453, 14.258], [7.506, 3.908, 5.202], [1.644, 8.359, 10.65], [7.403, 2.028, 10.516], [3.308, 9.922, 7.419], [1.174, 3.04, 10.514], [5.055, 7.336, 6.257], [0.669, 9.554, 10.003], [9.084, 7.557, 9.345], [6.462, 5.827, 10.006], [4.291, 10.242, 16.195], [9.653, 8.968, 9.941], [3.67, 5.023, 11.899], [1.452, 8.335, 6.515], [1.031, 9.946, 8.516], [2.188, 6.876, 10.142], [3.433, 1.491, 10.318], [5.306, 8.948, 6.033], [1.088, 5.739, 10.439], [5.133, 7.959, 13.969], [5.923, 6.235, 5.392], [10.247, 4.506, 8.701], [1.723, 9.815, 7.094], [6.281, 4.722, 5.963], [6.855, 5.044, 7.452], [4.933, 3.802, 6.035], [8.547, 2.899, 7.371], [9.44, 5.187, 6.298], [0.447, 2.175, 7.964], [0.943, 2.064, 6.394], [4.836, 10.209, 6.992], [1.953, 1.696, 11.009], [0.931, 4.407, 11.394], [3.889, 5.994, 19.95], [0.136, 10.044, 18.203], [0.35, 7.133, 23.558], [0.344, 9.575, 23.62], [9.099, 3.187, 23.197], [2.095, 7.182, 21.599], [3.845, 7.132, 23.556], [2.096, 1.935, 21.615], [2.095, 8.428, 23.188], [7.42, 9.941, 18.313], [9.05, 0.828, 18.026], [9.096, 9.907, 21.806], [6.051, 1.718, 15.204], [5.598, 3.187, 23.197], [3.919, 0.808, 19.928], [5.63, 2.252, 19.52], [5.594, 8.789, 18.039], [2.181, 7.303, 19.485], [5.593, 7.186, 21.599], [2.118, 10.988, 18.062], [0.348, 5.769, 22.081], [2.096, 4.653, 21.8], [7.347, 9.575, 23.621], [0.347, 4.331, 23.616], [5.598, 0.933, 17.886], [9.096, 8.431, 23.19], [5.57, 3.592, 17.895], [3.817, 8.579, 19.9], [9.035, 8.784, 18.006], [9.038, 6.053, 17.994], [3.835, 3.306, 19.811], [9.116, 7.391, 19.492], [3.846, 11.021, 22.097], [2.92, 8.268, 17.59], [9.099, 7.183, 21.602], [0.221, 4.882, 18.076], [7.348, 11.023, 22.1], [5.598, 4.657, 21.802], [7.348, 1.889, 23.574], [2.097, 3.184, 23.198], [0.346, 11.021, 22.098], [9.1, 4.653, 21.798], [7.35, 5.769, 22.079], [0.35, 1.888, 23.574], [3.845, 9.573, 23.618], [9.1, 2.224, 19.453], [3.848, 1.887, 23.573], [5.373, 6.214, 17.893], [3.846, 5.108, 16.028], [6.857, 4.972, 16.023], [7.373, 3.352, 19.652], [5.598, 9.911, 21.81], [7.35, 4.332, 23.612], [5.597, 1.939, 21.615], [5.596, 8.429, 23.188], [2.091, 5.827, 18.098], [3.837, 4.67, 18.274], [5.008, 2.042, 12.725], [3.846, 5.769, 22.081], [2.096, 9.908, 21.807], [7.259, 6.001, 19.844], [9.097, 1.934, 21.616], [0.553, 8.514, 19.44], [7.345, 7.134, 23.552], [0.335, 0.823, 19.928], [2.129, 2.118, 19.422], [0.311, 6.065, 19.942], [7.279, 0.807, 19.927], [3.846, 4.33, 23.614], [7.317, 4.784, 18.091], [3.94, 9.946, 18.401], [5.608, 7.411, 19.557], [0.459, 4.69, 16.156], [5.748, 10.037, 10.132], [4.973, 9.199, 11.753], [9.647, 3.28, 15.756], [2.125, 3.794, 15.737], [7.6, 5.172, 12.411], [1.979, 0.582, 15.675], [0.397, 3.295, 19.399], [2.243, 2.003, 12.55], [3.207, 8.544, 12.92], [0.557, 9.799, 16.275], [2.633, 7.889, 14.686], [7.355, 8.516, 19.822], [4.242, 7.381, 16.165], [6.724, 1.182, 13.146], [7.041, 10.059, 16.327], [2.48, 3.191, 17.668], [8.952, 3.521, 17.681], [7.711, 2.675, 12.005], [5.546, 3.94, 14.944]]}, "run_times": ["melt and quench of 2 cells with the learned potential PET-MAD, 64 runs (164 atoms): 2,116 to 5,305 s each on 4 vCPUs (AMD EPYC, Intel Xeon).", "r²SCAN relaxation, 128 runs (164 atoms): 418 to 20,547 s each on 16 vCPUs (AMD EPYC, Intel Xeon).", "HSE06 single point, 4 runs (164 atoms): 503 to 865 s each on 16 vCPUs (AMD EPYC, Intel Xeon)."]}